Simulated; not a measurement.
{"formula": "LaScMoO6", "space_group": "P312", "property": "electronic permittivity and Born charges", "method": {"name": "HSE06 perturbation theory, with the ions held, on the structure from r²SCAN", "program": "dft", "known_error": "In our tests of HSE06 on 19 crystals without moments, the electronic permittivity was typically 2% from the measured one, and at worst 35% too low."}, "notes": ["The indices and the reflectance, at normal incidence, hold well below the gap and above the vibrations, and the polarisability is by Clausius and Mossotti's relation. A single permittivity is a mean over directions, and the single index and the reflectance follow from the mean electronic permittivity. The principal indices are listed lowest first, and the birefringence is their spread.", "Tensors have x along a and y in the plane of a and b, and a Born tensor is that of the atom at its site's listed position, with a row for each direction of the field.", "The structure's stability wasn't tested in HSE06.", "The remaining notes are on the crystal's structure and ground state.", "The gap in r²SCAN is typically 20 to 30% too narrow, by our tests."], "values": {"electronic_permittivity": 4.38, "refractive_index": 2.09, "principal_refractive_indices": [2.002, 2.137, 2.137], "birefringence": 0.135, "reflectance_below_the_gap": 0.125, "electronic_polarisability_Å3_per_formula_unit": 15.7, "electronic_permittivity_tensor": [[4.56, 0, 0], [0, 4.56, 0], [0, 0, 4.01]], "born_charges_e": [{"site": "La", "mean": 4.82, "tensor": [[4.45, 0, 0], [0, 4.45, 0], [0, 0, 5.58]]}, {"site": "Sc", "mean": 3.67, "tensor": [[4.65, 0, 0], [0, 4.65, 0], [0, 0, 1.71]]}, {"site": "Mo", "mean": 7.44, "tensor": [[8.0, 0, 0], [0, 8.0, 0], [0, 0, 6.31]]}, {"site": "O", "mean": -2.66, "tensor": [[-2.24, -0.57, 1.13], [-0.6, -3.46, 0.7], [1.13, 0.76, -2.27]]}]}, "structure": {"cell": {"a": 5.301, "c": 5.112}, "sites": [["La", "1a", 0, 0, 0], ["Sc", "1d", "1/3", "2/3", 0.5], ["Mo", "1f", "2/3", "1/3", 0.5], ["O", "6l", 0.3808, 0.0236, 0.7123]], "relaxed_in": "r²SCAN", "starting_structure": "a calculated one from the Alexandria database"}, "ground_state": {"method": "r²SCAN", "program": "dft", "energy_above_hull_meV_per_atom": 66, "magnetic_order": "none"}, "run_times": {"this_property": ["HSE06 single point (9 atoms, 4×4×4 k-mesh): 21 s on 16 vCPUs (Intel Xeon).", "HSE06 DFPT permittivity and Born charges with their ground state (9 atoms, 4×4×4 k-mesh, further k-points of its own for the field's response): 42 s on 16 vCPUs (Intel Xeon).", "Together these used 17 vCPU-minutes."]}}